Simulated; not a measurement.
{"series": "Ions by the loss of F from fluoroethylenes, in the gas", "what_changes": "the number and places of the fluorines", "about": "These values are gathered from the members' own records, and the series may have further members that aren't given here. A pair of members is compared in the methods that have both. The methods disagree on it if two put it in opposite orders, each by more than any stated margin, and it's otherwise too close to tell if one is within that margin. Signs are counted likewise. A percentage is null where the mean size is within the margin. Agreement between methods doesn't show that they're right.", "quantities": [{"quantity": "the threshold at 0 K of dissociative attachment, with the electron on what is lost, in eV", "methods_and_checks": ["A threshold is the least energy that an electron has to bring for the parts at rest, with no barrier or resonance calculated, and a negative one means that the step gives out energy. Single points in PySCF, in a triple-zeta basis with diffuse functions (quadruple zeta for CCSD(T)), on ωB97X-D3(BJ) structures, with a shared spin–orbit shift and, unless the value is vertical, zero-point energy. A member may never have been made. Each ion has the lowest form that any start reached. Other isomers weren't searched for, and may lie lower. Thresholds of attachment aren't checked against measurements."], "members": [{"member": "e⁻ + C2H3F → C2H3 + F⁻", "ωB97M-V": 2.02, "PBE0-D3(BJ)": 2.02, "r²SCAN-D4": 1.89, "B2GP-PLYP-D3(BJ)": 1.9, "CCSD(T)": 1.93}, {"member": "e⁻ + C2HF3 → CF2=CH + F⁻", "ωB97M-V": 1.85, "PBE0-D3(BJ)": 1.85, "r²SCAN-D4": 1.7, "B2GP-PLYP-D3(BJ)": 1.72, "CCSD(T)": 1.77}, {"member": "e⁻ + C2HF3 → CHF=CF + F⁻", "ωB97M-V": 2.21, "PBE0-D3(BJ)": 2.18, "r²SCAN-D4": 2.06, "B2GP-PLYP-D3(BJ)": 2.06, "CCSD(T)": 2.11}, {"member": "e⁻ + C2F4 → C2F3 + F⁻", "ωB97M-V": 2.16, "PBE0-D3(BJ)": 2.13, "r²SCAN-D4": 2.02, "B2GP-PLYP-D3(BJ)": 2.02, "CCSD(T)": 2.07}], "agreement": {"margin": 0.05, "all methods": {"on_each_member's_sign": {"agree": 4, "disagree": 0}, "on_each_pair's_order": {"agree": 5, "disagree": 0, "too_close_to_tell": 1}}, "PBE0-D3(BJ) against ωB97M-V": {"on_each_member's_sign": {"agree": 4, "disagree": 0}, "on_each_pair's_order": {"agree": 5, "disagree": 0, "too_close_to_tell": 1}, "mean_difference": -0.015, "mean_absolute_difference_as_percent_of_the_mean_size": 0.7, "mean_absolute_difference_in_changes_between_members_as_percent_of_their_mean_size": 9.8}, "r²SCAN-D4 against ωB97M-V": {"on_each_member's_sign": {"agree": 4, "disagree": 0}, "on_each_pair's_order": {"agree": 5, "disagree": 0, "too_close_to_tell": 1}, "mean_difference": -0.143, "mean_absolute_difference_as_percent_of_the_mean_size": 6.9, "mean_absolute_difference_in_changes_between_members_as_percent_of_their_mean_size": 5.7}, "B2GP-PLYP-D3(BJ) against ωB97M-V": {"on_each_member's_sign": {"agree": 4, "disagree": 0}, "on_each_pair's_order": {"agree": 5, "disagree": 0, "too_close_to_tell": 1}, "mean_difference": -0.135, "mean_absolute_difference_as_percent_of_the_mean_size": 6.6, "mean_absolute_difference_in_changes_between_members_as_percent_of_their_mean_size": 8.2}, "CCSD(T) against ωB97M-V": {"on_each_member's_sign": {"agree": 4, "disagree": 0}, "on_each_pair's_order": {"agree": 5, "disagree": 0, "too_close_to_tell": 1}, "mean_difference": -0.09, "mean_absolute_difference_as_percent_of_the_mean_size": 4.4, "mean_absolute_difference_in_changes_between_members_as_percent_of_their_mean_size": 4.9}}}, {"quantity": "the threshold at 0 K of dissociative ionisation, in eV", "methods_and_checks": ["A threshold is the least energy that an electron has to bring for the parts at rest, with no barrier or resonance calculated, and a negative one means that the step gives out energy. Single points in PySCF, in a triple-zeta basis with diffuse functions (quadruple zeta for CCSD(T)), on ωB97X-D3(BJ) structures, with a shared spin–orbit shift and, unless the value is vertical, zero-point energy. A member may never have been made. Each ion has the lowest form that any start reached. Other isomers weren't searched for, and may lie lower. The check that follows covers only the members that are marked as within it. On 16 measured thresholds of dissociative ionisation (of halomethanes, three hydrides and three carbonyls), ωB97M-V is off by a mean of 0.25 eV (2.1%), which passes the limit of 3% that was set beforehand, as do its trends."], "members": [{"member": "e⁻ + C2H3F → C2H3⁺ + F + 2 e⁻", "note": "It's within the check.", "ωB97M-V": 13.81, "PBE0-D3(BJ)": 13.94, "r²SCAN-D4": 13.94, "B2GP-PLYP-D3(BJ)": 13.83, "CCSD(T)": 13.9}, {"member": "e⁻ + C2HF3 → CF2=CH⁺ + F + 2 e⁻", "note": "It's within the check. The singlet of CF2=CH⁺ lies too close to its triplet to be sure of its spin.", "ωB97M-V": 15.29, "PBE0-D3(BJ)": 15.17, "r²SCAN-D4": 15.03, "B2GP-PLYP-D3(BJ)": 15.25, "CCSD(T)": 15.43}, {"member": "e⁻ + C2HF3 → CHF=CF⁺ + F + 2 e⁻", "note": "It's within the check. The methods disagree on the spin of CHF=CF⁺: the triplet is lower in r²SCAN-D4, by up to 0.05 eV. The relaxed CHF=CF⁺ is taken as the singlet in every method.", "ωB97M-V": 15.16, "PBE0-D3(BJ)": 15.21, "r²SCAN-D4": 15.23, "B2GP-PLYP-D3(BJ)": 15.2, "CCSD(T)": 15.28}, {"member": "e⁻ + C2F4 → C2F3⁺ + F + 2 e⁻", "note": "It's within the check. The singlet of C2F3⁺ lies too close to its triplet to be sure of its spin.", "ωB97M-V": 15.37, "PBE0-D3(BJ)": 15.18, "r²SCAN-D4": 15.01, "B2GP-PLYP-D3(BJ)": 15.3, "CCSD(T)": 15.52}], "agreement": {"margin": 0.05, "all methods": {"on_each_member's_sign": {"agree": 4, "disagree": 0}, "on_each_pair's_order": {"agree": 3, "disagree": 2, "too_close_to_tell": 1}}, "PBE0-D3(BJ) against ωB97M-V": {"on_each_member's_sign": {"agree": 4, "disagree": 0}, "on_each_pair's_order": {"agree": 3, "disagree": 0, "too_close_to_tell": 3}, "mean_difference": -0.0325, "mean_absolute_difference_as_percent_of_the_mean_size": 0.8, "mean_absolute_difference_in_changes_between_members_as_percent_of_their_mean_size": 23.5}, "r²SCAN-D4 against ωB97M-V": {"on_each_member's_sign": {"agree": 4, "disagree": 0}, "on_each_pair's_order": {"agree": 3, "disagree": 2, "too_close_to_tell": 1}, "mean_difference": -0.105, "mean_absolute_difference_as_percent_of_the_mean_size": 1.4, "mean_absolute_difference_in_changes_between_members_as_percent_of_their_mean_size": 37.4}, "B2GP-PLYP-D3(BJ) against ωB97M-V": {"on_each_member's_sign": {"agree": 4, "disagree": 0}, "on_each_pair's_order": {"agree": 4, "disagree": 0, "too_close_to_tell": 2}, "mean_difference": -0.0125, "mean_absolute_difference_as_percent_of_the_mean_size": 0.3, "mean_absolute_difference_in_changes_between_members_as_percent_of_their_mean_size": 8.1}, "CCSD(T) against ωB97M-V": {"on_each_member's_sign": {"agree": 4, "disagree": 0}, "on_each_pair's_order": {"agree": 6, "disagree": 0}, "mean_difference": 0.125, "mean_absolute_difference_as_percent_of_the_mean_size": 0.8, "mean_absolute_difference_in_changes_between_members_as_percent_of_their_mean_size": 4.2}}}, {"quantity": "the threshold at 0 K of dissociative attachment, with the electron on what remains, in eV", "methods_and_checks": ["A threshold is the least energy that an electron has to bring for the parts at rest, with no barrier or resonance calculated, and a negative one means that the step gives out energy. Single points in PySCF, in a triple-zeta basis with diffuse functions (quadruple zeta for CCSD(T)), on ωB97X-D3(BJ) structures, with a shared spin–orbit shift and, unless the value is vertical, zero-point energy. A member may never have been made. Each ion has the lowest form that any start reached. Other isomers weren't searched for, and may lie lower. Thresholds of attachment aren't checked against measurements."], "members": [{"member": "e⁻ + C2H3F → C2H3⁻ + F", "ωB97M-V": 4.66, "PBE0-D3(BJ)": 4.72, "r²SCAN-D4": 4.72, "B2GP-PLYP-D3(BJ)": 4.65, "CCSD(T)": 4.61}, {"member": "e⁻ + C2HF3 → CF2=CH⁻ + F", "ωB97M-V": 3.23, "PBE0-D3(BJ)": 3.32, "r²SCAN-D4": 3.27, "B2GP-PLYP-D3(BJ)": 3.2, "CCSD(T)": 3.18}, {"member": "e⁻ + C2HF3 → CHF=CF⁻ + F", "ωB97M-V": 3.46, "PBE0-D3(BJ)": 3.59, "r²SCAN-D4": 3.56, "B2GP-PLYP-D3(BJ)": 3.44, "CCSD(T)": 3.41}, {"member": "e⁻ + C2F4 → C2F3⁻ + F", "ωB97M-V": 3.07, "PBE0-D3(BJ)": 3.23, "r²SCAN-D4": 3.2, "B2GP-PLYP-D3(BJ)": 3.05, "CCSD(T)": 3.03}], "agreement": {"margin": 0.05, "all methods": {"on_each_member's_sign": {"agree": 4, "disagree": 0}, "on_each_pair's_order": {"agree": 6, "disagree": 0}}, "PBE0-D3(BJ) against ωB97M-V": {"on_each_member's_sign": {"agree": 4, "disagree": 0}, "on_each_pair's_order": {"agree": 6, "disagree": 0}, "mean_difference": 0.11, "mean_absolute_difference_as_percent_of_the_mean_size": 3.1, "mean_absolute_difference_in_changes_between_members_as_percent_of_their_mean_size": 6.8}, "r²SCAN-D4 against ωB97M-V": {"on_each_member's_sign": {"agree": 4, "disagree": 0}, "on_each_pair's_order": {"agree": 6, "disagree": 0}, "mean_difference": 0.0825, "mean_absolute_difference_as_percent_of_the_mean_size": 2.3, "mean_absolute_difference_in_changes_between_members_as_percent_of_their_mean_size": 6.2}, "B2GP-PLYP-D3(BJ) against ωB97M-V": {"on_each_member's_sign": {"agree": 4, "disagree": 0}, "on_each_pair's_order": {"agree": 6, "disagree": 0}, "mean_difference": -0.02, "mean_absolute_difference_as_percent_of_the_mean_size": 0.6, "mean_absolute_difference_in_changes_between_members_as_percent_of_their_mean_size": 1.2}, "CCSD(T) against ωB97M-V": {"on_each_member's_sign": {"agree": 4, "disagree": 0}, "on_each_pair's_order": {"agree": 6, "disagree": 0}, "mean_difference": -0.0475, "mean_absolute_difference_as_percent_of_the_mean_size": 1.3, "mean_absolute_difference_in_changes_between_members_as_percent_of_their_mean_size": 0.6}}}]}